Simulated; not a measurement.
{"series": "On fluorinated anatase TiO₂(101), with 10.3 F per nm², SiL₄ hands one L to one Ti atom, and leaves with one of the surface's halogen atoms", "what_changes": "the ligand L", "about": "These values are gathered from the members' own records, and the series may have further members that aren't given here. A pair of members is compared in the methods that have both. The methods disagree on it if two put it in opposite orders, each by more than any stated margin, and it's otherwise too close to tell if one is within that margin. Signs are counted likewise. A percentage is null where the mean size is within the margin. Agreement between methods doesn't show that they're right.", "quantities": [{"quantity": "the barrier from the lowest earlier minimum on the surface to the saddle, in eV", "methods_and_checks": ["A model of a step in thermal atomic layer etching. Materials and reagents are varied systematically, so this pair needn't be a known or workable etch. A star marks what is bound to the surface. Each gas is the one written molecule, though some would condense or form dimers, as those of Al and Ga do strongly. Plane-wave PAW DFT on slabs in the DFT code, with no zero-point terms. A learned potential proposed the structures, r²SCAN+rVV10 converged them, and any other method is a single point on those. This sort missed our check against the temperatures at which chlorosilanes begin to exchange Cl for F on fluoride powders, which tests only an order. Over 14 cases, the path's highest point over the free reagent in r²SCAN+rVV10 put 16 of 22 like pairs (73%) in the measured order, where the mark was 75% and chance gives 50%. No other reagent or sort of surface was tested. Si(CH₃)₄, which doesn't react, lay above SiCl₄ on 5 of the 5 fluorides that have both values, where the mark was 5 of 6. No single step's measured barrier was found. RPBE has no dispersion term, so can put a state that dispersion binds, as it does a large adsorbed molecule, far too high. The methods' agreement is therefore also counted without it. A search with twice the effort and another seed led DFT to a highest saddle or a product over 0.1 eV lower in 8 of 28 repeated cases (by up to 1.19 eV), and to another sort of outcome in 3. On bare oxides alone, it found a lower one in 4 of 7. "], "members": [{"member": "CH₃", "note": "F* + Si(CH₃)₄ → CH₃* + SiF(CH₃)₃. Si goes to a terminal F of the same Ti atom.", "r²SCAN+rVV10": 1.99, "HSE06-D3(BJ)": 2.07, "rev-vdW-DF2": 2.0, "RPBE": 2.55}, {"member": "Cl", "note": "F* + SiCl₄ → Cl* + SiFCl₃. Si goes to a terminal F of the same Ti atom.", "r²SCAN+rVV10": 1.36, "HSE06-D3(BJ)": 1.48, "rev-vdW-DF2": 1.36, "RPBE": 1.88, "ωB97M-V": 1.48}], "agreement": {"margin": 0.03, "all methods but RPBE": {"on_each_member's_sign": {"agree": 2, "disagree": 0}, "on_each_pair's_order": {"agree": 1, "disagree": 0}}, "all methods": {"on_each_member's_sign": {"agree": 2, "disagree": 0}, "on_each_pair's_order": {"agree": 1, "disagree": 0}}, "HSE06-D3(BJ) against r²SCAN+rVV10": {"on_each_member's_sign": {"agree": 2, "disagree": 0}, "on_each_pair's_order": {"agree": 1, "disagree": 0}, "mean_difference": 0.1, "mean_absolute_difference_as_percent_of_the_mean_size": 6.0, "mean_absolute_difference_in_changes_between_members_as_percent_of_their_mean_size": 6.3}, "rev-vdW-DF2 against r²SCAN+rVV10": {"on_each_member's_sign": {"agree": 2, "disagree": 0}, "on_each_pair's_order": {"agree": 1, "disagree": 0}, "mean_difference": 0.005, "mean_absolute_difference_as_percent_of_the_mean_size": 0.3, "mean_absolute_difference_in_changes_between_members_as_percent_of_their_mean_size": 1.6}, "RPBE against r²SCAN+rVV10": {"on_each_member's_sign": {"agree": 2, "disagree": 0}, "on_each_pair's_order": {"agree": 1, "disagree": 0}, "mean_difference": 0.54, "mean_absolute_difference_as_percent_of_the_mean_size": 32.2, "mean_absolute_difference_in_changes_between_members_as_percent_of_their_mean_size": 6.3}}}, {"quantity": "the largest rise on the whole way from the reactants to the products, any desorption included, in eV", "methods_and_checks": ["A model of a step in thermal atomic layer etching. Materials and reagents are varied systematically, so this pair needn't be a known or workable etch. A star marks what is bound to the surface. Each gas is the one written molecule, though some would condense or form dimers, as those of Al and Ga do strongly. Plane-wave PAW DFT on slabs in the DFT code, with no zero-point terms. A learned potential proposed the structures, r²SCAN+rVV10 converged them, and any other method is a single point on those. This sort missed our check against the temperatures at which chlorosilanes begin to exchange Cl for F on fluoride powders, which tests only an order. Over 14 cases, the path's highest point over the free reagent in r²SCAN+rVV10 put 16 of 22 like pairs (73%) in the measured order, where the mark was 75% and chance gives 50%. No other reagent or sort of surface was tested. Si(CH₃)₄, which doesn't react, lay above SiCl₄ on 5 of the 5 fluorides that have both values, where the mark was 5 of 6. No single step's measured barrier was found. RPBE has no dispersion term, so can put a state that dispersion binds, as it does a large adsorbed molecule, far too high. The methods' agreement is therefore also counted without it. A search with twice the effort and another seed led DFT to a highest saddle or a product over 0.1 eV lower in 8 of 28 repeated cases (by up to 1.19 eV), and to another sort of outcome in 3. On bare oxides alone, it found a lower one in 4 of 7. "], "members": [{"member": "CH₃", "note": "F* + Si(CH₃)₄ → CH₃* + SiF(CH₃)₃. Si goes to a terminal F of the same Ti atom.", "r²SCAN+rVV10": 1.99, "HSE06-D3(BJ)": 2.07, "rev-vdW-DF2": 2.0, "RPBE": 2.78}, {"member": "Cl", "note": "F* + SiCl₄ → Cl* + SiFCl₃. Si goes to a terminal F of the same Ti atom.", "r²SCAN+rVV10": 1.36, "HSE06-D3(BJ)": 1.48, "rev-vdW-DF2": 1.36, "RPBE": 2.13, "ωB97M-V": 1.48}], "agreement": {"margin": 0.03, "all methods but RPBE": {"on_each_member's_sign": {"agree": 2, "disagree": 0}, "on_each_pair's_order": {"agree": 1, "disagree": 0}}, "all methods": {"on_each_member's_sign": {"agree": 2, "disagree": 0}, "on_each_pair's_order": {"agree": 1, "disagree": 0}}, "HSE06-D3(BJ) against r²SCAN+rVV10": {"on_each_member's_sign": {"agree": 2, "disagree": 0}, "on_each_pair's_order": {"agree": 1, "disagree": 0}, "mean_difference": 0.1, "mean_absolute_difference_as_percent_of_the_mean_size": 6.0, "mean_absolute_difference_in_changes_between_members_as_percent_of_their_mean_size": 6.3}, "rev-vdW-DF2 against r²SCAN+rVV10": {"on_each_member's_sign": {"agree": 2, "disagree": 0}, "on_each_pair's_order": {"agree": 1, "disagree": 0}, "mean_difference": 0.005, "mean_absolute_difference_as_percent_of_the_mean_size": 0.3, "mean_absolute_difference_in_changes_between_members_as_percent_of_their_mean_size": 1.6}, "RPBE against r²SCAN+rVV10": {"on_each_member's_sign": {"agree": 2, "disagree": 0}, "on_each_pair's_order": {"agree": 1, "disagree": 0}, "mean_difference": 0.78, "mean_absolute_difference_as_percent_of_the_mean_size": 46.6, "mean_absolute_difference_in_changes_between_members_as_percent_of_their_mean_size": 3.2}}}, {"quantity": "the saddle's energy from the gas, in eV", "methods_and_checks": ["A model of a step in thermal atomic layer etching. Materials and reagents are varied systematically, so this pair needn't be a known or workable etch. A star marks what is bound to the surface. Each gas is the one written molecule, though some would condense or form dimers, as those of Al and Ga do strongly. Plane-wave PAW DFT on slabs in the DFT code, with no zero-point terms. A learned potential proposed the structures, r²SCAN+rVV10 converged them, and any other method is a single point on those. This sort missed our check against the temperatures at which chlorosilanes begin to exchange Cl for F on fluoride powders, which tests only an order. Over 14 cases, the path's highest point over the free reagent in r²SCAN+rVV10 put 16 of 22 like pairs (73%) in the measured order, where the mark was 75% and chance gives 50%. No other reagent or sort of surface was tested. Si(CH₃)₄, which doesn't react, lay above SiCl₄ on 5 of the 5 fluorides that have both values, where the mark was 5 of 6. No single step's measured barrier was found. RPBE has no dispersion term, so can put a state that dispersion binds, as it does a large adsorbed molecule, far too high. The methods' agreement is therefore also counted without it. A search with twice the effort and another seed led DFT to a highest saddle or a product over 0.1 eV lower in 8 of 28 repeated cases (by up to 1.19 eV), and to another sort of outcome in 3. On bare oxides alone, it found a lower one in 4 of 7. "], "members": [{"member": "CH₃", "note": "F* + Si(CH₃)₄ → CH₃* + SiF(CH₃)₃. Si goes to a terminal F of the same Ti atom.", "r²SCAN+rVV10": 1.63, "HSE06-D3(BJ)": 1.62, "rev-vdW-DF2": 1.71, "RPBE": 2.78}, {"member": "Cl", "note": "F* + SiCl₄ → Cl* + SiFCl₃. Si goes to a terminal F of the same Ti atom.", "r²SCAN+rVV10": 1.0, "HSE06-D3(BJ)": 1.0, "rev-vdW-DF2": 1.08, "RPBE": 2.13, "ωB97M-V": 1.11}], "agreement": {"margin": 0.03, "all methods but RPBE": {"on_each_member's_sign": {"agree": 2, "disagree": 0}, "on_each_pair's_order": {"agree": 1, "disagree": 0}}, "all methods": {"on_each_member's_sign": {"agree": 2, "disagree": 0}, "on_each_pair's_order": {"agree": 1, "disagree": 0}}, "HSE06-D3(BJ) against r²SCAN+rVV10": {"on_each_member's_sign": {"agree": 2, "disagree": 0}, "on_each_pair's_order": {"agree": 1, "disagree": 0}, "mean_difference": -0.005, "mean_absolute_difference_as_percent_of_the_mean_size": 0.4, "mean_absolute_difference_in_changes_between_members_as_percent_of_their_mean_size": 1.6}, "rev-vdW-DF2 against r²SCAN+rVV10": {"on_each_member's_sign": {"agree": 2, "disagree": 0}, "on_each_pair's_order": {"agree": 1, "disagree": 0}, "mean_difference": 0.08, "mean_absolute_difference_as_percent_of_the_mean_size": 6.1, "mean_absolute_difference_in_changes_between_members_as_percent_of_their_mean_size": 0.0}, "RPBE against r²SCAN+rVV10": {"on_each_member's_sign": {"agree": 2, "disagree": 0}, "on_each_pair's_order": {"agree": 1, "disagree": 0}, "mean_difference": 1.14, "mean_absolute_difference_as_percent_of_the_mean_size": 86.7, "mean_absolute_difference_in_changes_between_members_as_percent_of_their_mean_size": 3.2}}}, {"quantity": "the adsorption energy, in eV", "methods_and_checks": ["A model of a step in thermal atomic layer etching. Materials and reagents are varied systematically, so this pair needn't be a known or workable etch. A star marks what is bound to the surface. Each gas is the one written molecule, though some would condense or form dimers, as those of Al and Ga do strongly. Plane-wave PAW DFT on slabs in the DFT code, with no zero-point terms. A learned potential proposed the structures, r²SCAN+rVV10 converged them, and any other method is a single point on those. This sort missed our check against the temperatures at which chlorosilanes begin to exchange Cl for F on fluoride powders, which tests only an order. Over 14 cases, the path's highest point over the free reagent in r²SCAN+rVV10 put 16 of 22 like pairs (73%) in the measured order, where the mark was 75% and chance gives 50%. No other reagent or sort of surface was tested. Si(CH₃)₄, which doesn't react, lay above SiCl₄ on 5 of the 5 fluorides that have both values, where the mark was 5 of 6. No single step's measured barrier was found. RPBE has no dispersion term, so can put a state that dispersion binds, as it does a large adsorbed molecule, far too high. The methods' agreement is therefore also counted without it. A search with twice the effort and another seed led DFT to a highest saddle or a product over 0.1 eV lower in 8 of 28 repeated cases (by up to 1.19 eV), and to another sort of outcome in 3. On bare oxides alone, it found a lower one in 4 of 7. "], "members": [{"member": "CH₃", "note": "F* + Si(CH₃)₄ → CH₃* + SiF(CH₃)₃.", "r²SCAN+rVV10": -0.35, "HSE06-D3(BJ)": -0.45, "rev-vdW-DF2": -0.29, "RPBE": 0.24}, {"member": "Cl", "note": "F* + SiCl₄ → Cl* + SiFCl₃.", "r²SCAN+rVV10": -0.36, "HSE06-D3(BJ)": -0.48, "rev-vdW-DF2": -0.28, "RPBE": 0.25, "ωB97M-V": -0.37}], "agreement": {"margin": 0.03, "all methods but RPBE": {"on_each_member's_sign": {"agree": 2, "disagree": 0}, "on_each_pair's_order": {"agree": 0, "disagree": 0, "too_close_to_tell": 1}}, "all methods": {"on_each_member's_sign": {"agree": 0, "disagree": 2}, "on_each_pair's_order": {"agree": 0, "disagree": 0, "too_close_to_tell": 1}}, "HSE06-D3(BJ) against r²SCAN+rVV10": {"on_each_member's_sign": {"agree": 2, "disagree": 0}, "on_each_pair's_order": {"agree": 0, "disagree": 0, "too_close_to_tell": 1}, "mean_difference": -0.11, "mean_absolute_difference_as_percent_of_the_mean_size": 31.0, "mean_absolute_difference_in_changes_between_members_as_percent_of_their_mean_size": null}, "rev-vdW-DF2 against r²SCAN+rVV10": {"on_each_member's_sign": {"agree": 2, "disagree": 0}, "on_each_pair's_order": {"agree": 0, "disagree": 0, "too_close_to_tell": 1}, "mean_difference": 0.07, "mean_absolute_difference_as_percent_of_the_mean_size": 19.7, "mean_absolute_difference_in_changes_between_members_as_percent_of_their_mean_size": null}, "RPBE against r²SCAN+rVV10": {"on_each_member's_sign": {"agree": 0, "disagree": 2}, "on_each_pair's_order": {"agree": 0, "disagree": 0, "too_close_to_tell": 1}, "mean_difference": 0.6, "mean_absolute_difference_as_percent_of_the_mean_size": 169.0, "mean_absolute_difference_in_changes_between_members_as_percent_of_their_mean_size": null}}}, {"quantity": "the reaction energy, in eV", "methods_and_checks": ["A model of a step in thermal atomic layer etching. Materials and reagents are varied systematically, so this pair needn't be a known or workable etch. A star marks what is bound to the surface. Each gas is the one written molecule, though some would condense or form dimers, as those of Al and Ga do strongly. Plane-wave PAW DFT on slabs in the DFT code, with no zero-point terms. A learned potential proposed the structures, r²SCAN+rVV10 converged them, and any other method is a single point on those. This sort missed our check against the temperatures at which chlorosilanes begin to exchange Cl for F on fluoride powders, which tests only an order. Over 14 cases, the path's highest point over the free reagent in r²SCAN+rVV10 put 16 of 22 like pairs (73%) in the measured order, where the mark was 75% and chance gives 50%. No other reagent or sort of surface was tested. Si(CH₃)₄, which doesn't react, lay above SiCl₄ on 5 of the 5 fluorides that have both values, where the mark was 5 of 6. No single step's measured barrier was found. RPBE has no dispersion term, so can put a state that dispersion binds, as it does a large adsorbed molecule, far too high. The methods' agreement is therefore also counted without it. A search with twice the effort and another seed led DFT to a highest saddle or a product over 0.1 eV lower in 8 of 28 repeated cases (by up to 1.19 eV), and to another sort of outcome in 3. On bare oxides alone, it found a lower one in 4 of 7. "], "members": [{"member": "CH₃", "note": "F* + Si(CH₃)₄ → CH₃* + SiF(CH₃)₃.", "r²SCAN+rVV10": 0.31, "HSE06-D3(BJ)": 0.2, "rev-vdW-DF2": 0.37, "RPBE": 0.52}, {"member": "Cl", "note": "F* + SiCl₄ → Cl* + SiFCl₃.", "r²SCAN+rVV10": -0.33, "HSE06-D3(BJ)": -0.34, "rev-vdW-DF2": -0.3, "RPBE": -0.15, "ωB97M-V": -0.28}], "agreement": {"margin": 0.03, "all methods but RPBE": {"on_each_member's_sign": {"agree": 2, "disagree": 0}, "on_each_pair's_order": {"agree": 1, "disagree": 0}}, "all methods": {"on_each_member's_sign": {"agree": 2, "disagree": 0}, "on_each_pair's_order": {"agree": 1, "disagree": 0}}, "HSE06-D3(BJ) against r²SCAN+rVV10": {"on_each_member's_sign": {"agree": 2, "disagree": 0}, "on_each_pair's_order": {"agree": 1, "disagree": 0}, "mean_difference": -0.06, "mean_absolute_difference_as_percent_of_the_mean_size": 18.8, "mean_absolute_difference_in_changes_between_members_as_percent_of_their_mean_size": 15.6}, "rev-vdW-DF2 against r²SCAN+rVV10": {"on_each_member's_sign": {"agree": 2, "disagree": 0}, "on_each_pair's_order": {"agree": 1, "disagree": 0}, "mean_difference": 0.045, "mean_absolute_difference_as_percent_of_the_mean_size": 14.1, "mean_absolute_difference_in_changes_between_members_as_percent_of_their_mean_size": 4.7}, "RPBE against r²SCAN+rVV10": {"on_each_member's_sign": {"agree": 2, "disagree": 0}, "on_each_pair's_order": {"agree": 1, "disagree": 0}, "mean_difference": 0.195, "mean_absolute_difference_as_percent_of_the_mean_size": 60.9, "mean_absolute_difference_in_changes_between_members_as_percent_of_their_mean_size": 4.7}}}]}